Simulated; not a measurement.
{"formula": "AuZn4Ga", "space_group": "Imma", "property": "electric field gradients and quadrupole couplings", "method": {"name": "r²SCAN", "program": "dft", "known_error": "These runs use's own PAW data, which differ from the ground state's."}, "notes": ["The gradients are for atoms at rest. Vzz is the tensor's principal value of largest size. A coupling is the size of eQVzz/h, for the isotope's tabulated quadrupole moment Q (Stone, IAEA, INDC(NDS)-0833, 2021). A site's number counts its element's sites in the structure's order.", "Spin–orbit coupling is left out, which can move the gradients at and beside Au. In our tests it moved some heavy elements' by next to nothing, and Bi's in Bi₂Se₃ by over half."], "caution": "Some of these results are doubtful; see the notes after them.", "structure": {"cell": {"a": 4.829, "b": 15.647, "c": 4.907}, "sites": [["Au", "4e", 0, 0.25, 0.474], ["Zn", "8h", 0, 0.0821, 0.4861], ["Zn", "8h", 0, 0.1659, 0.9724], ["Ga", "4a", 0, 0, 0]], "relaxed_in": "r²SCAN", "starting_structure": "a calculated one from the Alexandria database"}, "values": {"sites": {"Au": {"Vzz_1e21_V_per_m2": -20.5, "asymmetry": 0.03, "Vzz_axis": "along b (towards a neighbouring Zn)", "isotope": "197Au", "quadrupole_coupling_size_MHz": 272, "highest_NQR_line_MHz": 136}, "Zn1": {"Vzz_1e21_V_per_m2": -6.34, "asymmetry": 0.09, "isotope": "67Zn", "quadrupole_coupling_size_MHz": 18.7, "highest_NQR_line_MHz": 5.6}, "Zn2": {"Vzz_1e21_V_per_m2": -2.83, "asymmetry": 0.14, "isotope": "67Zn", "quadrupole_coupling_size_MHz": 8.35, "highest_NQR_line_MHz": 2.49}, "Ga": {"Vzz_1e21_V_per_m2": -9.19, "asymmetry": 0.09, "isotope": "69Ga", "quadrupole_coupling_size_MHz": 38.0, "highest_NQR_line_MHz": 19.0}}}, "ground_state": {"method": "r²SCAN", "program": "dft", "energy_above_hull_meV_per_atom": 54, "magnetic_order": "none"}, "notes_on_the_results": {"notes": ["By Löwdin's projections in the DFT code, Au's d orbitals hold 9.76 electrons, and dxy + dx²−y² − (dxz + dyz)/2 − dz² is +0.02, with z along the axis of Vzz. These counts move charge from anions to cations, so they compare only between sites with like neighbours, and to about 0.03 electron. A positive imbalance makes Vzz more positive, but uneven p orbitals, which aren't counted, often outweigh it.", "The gradient at Au is less sure than the known error says. Those of linear gold(I) were 11 to 38% too small, and those of square-planar gold(III) up to 1.9 mm/s off, most of all where the measured one is near zero.", "At Zn1, Zn2 and Ga, a coarser mesh of k-points may change the gradient by up to a quarter, or by 0.04 × 10²¹ V/m² where it is small."]}, "run_times": {"this_property": ["r²SCAN single point with electric field gradients (12 atoms, 1,125 k-points): 80 s on 4 vCPUs (Intel Xeon).", "r²SCAN single point with electric field gradients on a coarser k-mesh as a check (12 atoms, 480 k-points): 24 s on 4 vCPUs (Intel Xeon).", "r²SCAN single point (12 atoms, 480 k-points): 34 s on 4 vCPUs (AMD EPYC).", "Together these used 9.2 vCPU-minutes."]}}